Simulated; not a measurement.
{"material": "amorphous SiO₂/largely crystalline HfO₂ with an oxide layer of 75% Dy and 25% Nb", "family": "dipole layers between amorphous silica and largely crystalline hafnia", "design": {"dopant": "Dy", "codopant": "Nb", "share": 25}, "added_cations_1e14_per_cm2": {"Dy": 5.44, "Nb": 1.81}, "method": "Learned potentials made this structure. NEP89 quenched the two films, and PET-MAD relaxed them, and then, with every mass set to 25 u, melted the middle of the stack at 5000 K, held it at 3200 K for 4.5 ps, cooled it to 1400 K in 9 ps and then to 100 K, and relaxed it. r²SCAN in our DFT code at 500 eV (PAW, Γ point, dipole correction) then relaxed it for up to 12 steps, towards 0.12 eV/Å. Atoms tagged 0 stayed where the potentials put them, and those tagged 2 moved as one body. The undoped stacks' and crystalline oxides' values were calculated beforehand in our DFT code, with the same PAW files. A threshold shift is the vacuum step of a blank, which is the same stack with a layer of HfO₂, less this stack's. The learned potential is poor for open 4f shells, so it melted Y in place of Dy, and only the DFT relaxation tells the two apart. There Dy is trivalent, with its 4f electrons held in the core, so their levels are left out of the gap.", "check_against_measurements": "This method missed its check: for six elements, differences between mean shifts were 0.32 V off, where 0.25 was allowed and predicting no change gives 0.44. That supports a large change's direction, and not its size. The other quantities are unchecked. Measured with Dy alone, in other stacks: about −0.25 V from a 1 nm cap, of which an unknown share reached the interface (Van Elshocht et al., Journal of Vacuum Science and Technology B 27, 209, 2009). No measured shift was compared for Nb.", "limits": "There is no silicon channel, gate metal or fixed charge, and the layer was put at the interface by hand. The potentials have no explicit long-range electrostatics. PET-MAD's energies favour large dipoles more than r²SCAN's do, so it probably exaggerates differences between layers. The slab's free faces can set its gap. The melt's height is fixed by an assumed volume for each oxide, which the added thickness mostly repeats.", "note": "This is one small glass. Its step scatters from glass to glass by 0.6 to 1.2 V, depending on the layer, so only the mean of many is a prediction. A state's shares are as our DFT code divides it among the atoms, and another division would give other shares.", "caution": "Some of these results are doubtful; see the notes after them.", "zero_of_the_shifts": "The blank only adds HfO₂ to HfO₂, which should shift nothing, yet its vacuum step lies 0.26 ± 0.05 V from that of the stack with no layer, for an unknown cause. So the zero of these shifts is unsure by about that much, and those from the blank were mostly more negative than the measured ones.", "threshold_shift_of_all_cells_V": {"mean": -0.32, "standard_error": 0.066, "cells": 128, "mean_from_the_stack_with_no_layer": -0.056}, "r2SCAN": {"vacuum_step_hafnia_less_silica_eV": -0.646, "slab_gap_eV": 3.95, "highest_filled_state_shares": {"O": 0.95, "Si": 0.0, "Hf": 0.05, "Nb": 0.0, "Dy": 0.0}, "lowest_empty_state_shares": {"O": 0.34, "Si": 0.0, "Hf": 0.04, "Nb": 0.59, "Dy": 0.03}, "threshold_shift_V": -0.644, "largest_force_left_eV_per_angstrom": 0.451, "dopants": {"Dy": {"effective_coordination_number": 5.28, "oxygen_bond_angstrom": 2.278, "share_of_its_oxygens_on_Si": 0.27, "share_of_its_oxygens_on_Hf": 0.54}, "Nb": {"effective_coordination_number": 5.39, "oxygen_bond_angstrom": 1.966, "share_of_its_oxygens_on_Si": 0.0, "share_of_its_oxygens_on_Hf": 0.67}}, "Si_O_Si_bridges": 46, "oxygens_on_one_Si": 5, "O_O_bonds": 0}, "structure_from_the_learned_potentials": {"cell_angstrom": [10.5, 10.5, 29.0], "elements": "O O O Si O Si Si Si Si O O O Si O O Si O O Si O Si O O Si O Si O Si O Si O O O O O Si O O Si O Si O O O O O O Si O O O O O O O Si O Si Si Si Si O Si O O O O O Si O O O O Hf O Hf Hf O O O O O O O O O Hf Hf O O O Hf O Hf O O O O Hf O Hf O O O Hf O Hf Hf O O O O Hf Hf Hf O Hf Hf O Hf O O O Hf Hf Hf O O O Hf O Hf O O O O O O O O Hf O O O Nb O Dy O Dy O Dy Dy O O O O O Nb O O Dy O O O Dy O", "tags": "1010011110010111110000110000100011111101010100100001000111101011010101002212212212222111212111222221221121112122122111121111221212211121211112221111111111111111111111", "positions_angstrom": [[2.939, 5.357, 10.057], [8.64, 5.703, 7.491], [2.031, 9.715, 9.088], [5.654, 4.928, 6.682], [6.681, 10.021, 8.791], [5.384, 0.42, 8.668], [0.805, 3.942, 11.762], [3.254, 5.244, 11.655], [1.679, 4.856, 9.179], [6.353, 4.644, 8.128], [8.553, 8.902, 7.373], [1.256, 2.472, 12.275], [1.719, 0.686, 8.472], [5.656, 9.445, 11.521], [7.333, 4.032, 12.507], [8.706, 10.41, 11.317], [4.36, 9.754, 8.181], [8.383, 8.954, 12.117], [2.967, 1.622, 5.903], [2.766, 3.223, 5.592], [8.082, 9.222, 8.87], [2.188, 3.916, 7.961], [7.767, 7.88, 9.758], [1.07, 1.046, 11.5], [8.873, 7.211, 5.344], [7.969, 4.474, 8.338], [9.904, 9.843, 5.332], [2.728, 4.519, 6.546], [9.759, 4.06, 12.245], [0.227, 0.651, 5.873], [0.451, 7.987, 6.714], [4.494, 1.259, 5.41], [7.413, 0.842, 11.58], [9.105, 10.079, 9.788], [8.286, 4.418, 9.93], [3.301, 8.736, 8.888], [1.353, 1.379, 9.928], [6.197, 7.205, 11.945], [8.563, 2.838, 5.95], [9.956, 0.79, 11.844], [8.208, 5.837, 5.92], [5.101, 1.08, 10.141], [2.876, 1.287, 7.497], [5.208, 1.17, 12.91], [8.455, 3.114, 7.564], [5.592, 3.574, 5.816], [3.966, 6.555, 12.256], [9.53, 8.482, 6.16], [0.432, 0.506, 7.489], [6.58, 5.996, 5.873], [1.726, 0.815, 5.211], [3.773, 8.816, 12.974], [4.114, 5.325, 6.807], [0.811, 6.047, 8.5], [7.326, 1.817, 5.535], [7.658, 7.608, 11.35], [3.021, 0.31, 14.63], [2.555, 9.637, 13.594], [4.641, 8.079, 11.759], [1.43, 6.865, 7.248], [5.753, 0.544, 11.55], [1.761, 5.754, 6.097], [8.392, 4.716, 11.536], [0.704, 4.03, 10.158], [8.563, 4.352, 5.265], [4.154, 4.028, 12.119], [5.712, 1.647, 7.649], [3.893, 8.13, 10.263], [5.797, 2.002, 6.078], [8.578, 6.326, 11.715], [2.737, 7.598, 7.878], [9.898, 2.016, 5.569], [8.186, 3.161, 21.976], [9.66, 10.16, 23.36], [7.1, 10.251, 18.088], [9.662, 3.16, 23.36], [1.823, 8.41, 22.257], [9.628, 0.319, 17.507], [0.456, 4.908, 23.728], [2.936, 6.66, 21.972], [9.659, 1.557, 19.812], [5.657, 6.662, 21.779], [8.515, 1.412, 23.789], [3.264, 4.91, 23.787], [8.184, 6.663, 21.976], [0.025, 5.254, 15.681], [5.773, 3.026, 19.654], [2.863, 8.368, 18.457], [0.455, 8.411, 23.731], [1.245, 7.148, 17.792], [5.656, 10.16, 21.779], [5.844, 6.622, 19.51], [1.576, 8.397, 20.1], [8.255, 8.501, 18.01], [0.409, 3.16, 21.772], [5.704, 1.41, 23.736], [2.938, 3.16, 21.972], [8.515, 8.412, 23.789], [4.41, 3.159, 23.362], [4.189, 9.918, 18.544], [7.073, 1.412, 22.264], [3.262, 1.411, 23.786], [8.84, 8.495, 16.153], [4.011, 7.107, 19.456], [7.074, 4.911, 22.262], [6.44, 7.556, 17.698], [4.25, 3.96, 16.712], [5.835, 10.281, 19.687], [0.407, 10.159, 21.773], [9.832, 3.87, 18.029], [0.407, 6.661, 21.774], [8.516, 4.913, 23.788], [0.2, 10.429, 19.504], [7.071, 8.412, 22.266], [1.825, 4.909, 22.257], [5.172, 3.245, 14.976], [3.144, 1.333, 18.507], [4.85, 1.278, 14.883], [6.674, 4.854, 20.106], [4.407, 10.16, 23.363], [1.686, 10.212, 17.967], [6.895, 2.845, 17.916], [1.056, 5.0, 20.022], [0.201, 6.805, 19.502], [1.824, 1.411, 22.256], [9.66, 6.661, 23.36], [8.884, 6.5, 18.499], [5.704, 4.91, 23.733], [3.626, 7.7, 16.688], [4.407, 6.659, 23.363], [5.659, 3.16, 21.778], [7.917, 1.349, 17.012], [5.553, 5.28, 17.61], [6.692, 0.659, 15.498], [3.262, 8.41, 23.785], [4.521, 1.376, 19.96], [0.455, 1.411, 23.728], [9.621, 8.732, 19.484], [4.023, 3.385, 18.67], [1.73, 1.395, 20.13], [0.415, 3.06, 19.619], [2.935, 10.161, 21.973], [8.184, 10.161, 21.976], [5.703, 8.41, 23.738], [0.545, 3.672, 16.498], [1.455, 2.512, 17.918], [7.779, 9.307, 14.54], [6.756, 8.396, 20.095], [7.908, 4.84, 17.12], [9.285, 0.378, 14.6], [1.942, 6.622, 15.699], [5.556, 4.911, 13.481], [1.739, 5.102, 12.364], [4.186, 5.728, 15.2], [6.852, 5.851, 15.339], [1.516, 8.76, 14.537], [5.842, 8.412, 14.986], [5.45, 6.992, 16.066], [6.946, 1.416, 20.196], [2.325, 4.503, 16.488], [9.195, 2.382, 13.91], [8.563, 2.999, 15.849], [1.829, 10.368, 12.275], [0.576, 2.286, 15.208], [0.608, 0.04, 15.869], [3.977, 1.806, 16.689]]}, "structure_after_r2SCAN": {"cell_angstrom": [10.5, 10.5, 29.0], "elements": "O O O Si O Si Si Si Si O O O Si O O Si O O Si O Si O O Si O Si O Si O Si O O O O O Si O O Si O Si O O O O O O Si O O O O O O O Si O Si Si Si Si O Si O O O O O Si O O O O Hf O Hf Hf O O O O O O O O O Hf Hf O O O Hf O Hf O O O O Hf O Hf O O O Hf O Hf Hf O O O O Hf Hf Hf O Hf Hf O Hf O O O Hf Hf Hf O O O Hf O Hf O O O O O O O O Hf O O O Nb O Dy O Dy O Dy Dy O O O O O Nb O O Dy O O O Dy O", "tags": "1010011110010111110000110000100011111101010100100001000111101011010101002212212212222111212111222221221121112122122111121111221212211121211112221111111111111111111111", "positions_angstrom": [[2.894, 5.388, 9.998], [8.64, 5.703, 7.491], [2.091, 9.745, 9.097], [5.654, 4.928, 6.682], [6.681, 10.021, 8.791], [5.369, 0.385, 8.598], [0.739, 4.028, 11.78], [3.158, 5.31, 11.59], [1.636, 4.838, 9.167], [6.353, 4.644, 8.128], [8.553, 8.902, 7.373], [1.394, 2.612, 12.175], [1.719, 0.686, 8.472], [5.552, 9.626, 11.832], [7.232, 4.144, 12.42], [8.747, 10.529, 11.262], [4.378, 9.747, 7.995], [8.396, 9.04, 11.996], [2.967, 1.622, 5.903], [2.766, 3.223, 5.592], [8.082, 9.222, 8.87], [2.188, 3.916, 7.961], [7.757, 7.866, 9.717], [1.064, 1.244, 11.372], [8.873, 7.211, 5.344], [7.969, 4.474, 8.338], [9.904, 9.843, 5.332], [2.728, 4.519, 6.546], [9.676, 4.035, 12.249], [0.227, 0.651, 5.873], [0.451, 7.987, 6.714], [4.494, 1.259, 5.41], [7.387, 0.906, 11.423], [9.111, 10.099, 9.738], [8.282, 4.444, 9.918], [3.349, 8.773, 8.802], [1.378, 1.525, 9.805], [6.23, 7.395, 11.955], [8.563, 2.838, 5.95], [9.953, 1.035, 11.607], [8.208, 5.837, 5.92], [5.0, 1.006, 10.063], [2.876, 1.287, 7.497], [5.301, 1.566, 12.743], [8.455, 3.114, 7.564], [5.592, 3.574, 5.816], [4.047, 6.588, 12.005], [9.53, 8.482, 6.16], [0.432, 0.506, 7.489], [6.58, 5.996, 5.873], [1.726, 0.815, 5.211], [3.446, 8.711, 12.787], [4.114, 5.325, 6.807], [0.811, 6.047, 8.5], [7.326, 1.817, 5.535], [7.701, 7.668, 11.316], [3.105, 0.465, 14.277], [2.442, 9.812, 13.38], [4.6, 8.192, 11.714], [1.43, 6.865, 7.248], [5.721, 0.69, 11.488], [1.761, 5.754, 6.097], [8.383, 4.768, 11.506], [0.616, 4.108, 10.166], [8.563, 4.352, 5.265], [3.995, 4.094, 12.121], [5.712, 1.647, 7.649], [4.099, 8.286, 10.14], [5.797, 2.002, 6.078], [8.585, 6.37, 11.695], [2.737, 7.598, 7.878], [9.898, 2.016, 5.569], [7.555, 3.664, 21.465], [9.029, 10.663, 22.85], [6.536, 10.689, 17.659], [9.03, 3.663, 22.85], [1.191, 8.913, 21.746], [9.059, 0.361, 17.066], [-0.176, 5.411, 23.217], [2.304, 7.163, 21.462], [8.997, 2.095, 18.843], [5.025, 7.165, 21.268], [7.883, 1.914, 23.278], [2.632, 5.413, 23.276], [7.553, 7.166, 21.466], [-0.458, 5.581, 15.071], [5.121, 3.546, 19.178], [2.296, 8.828, 17.926], [-0.176, 8.914, 23.22], [0.691, 7.589, 17.277], [5.024, 10.663, 21.269], [5.251, 7.129, 19.05], [0.995, 8.917, 19.565], [7.794, 8.984, 17.505], [-0.222, 3.662, 21.262], [5.073, 1.912, 23.225], [2.307, 3.663, 21.461], [7.884, 8.915, 23.278], [3.778, 3.662, 22.852], [3.617, 10.388, 18.002], [6.442, 1.914, 21.754], [2.631, 1.914, 23.275], [8.409, 8.758, 15.666], [3.425, 7.643, 18.99], [6.443, 5.414, 21.752], [5.976, 8.012, 17.289], [3.751, 4.407, 16.227], [5.206, 10.739, 19.191], [-0.225, 10.662, 21.263], [9.439, 4.595, 17.598], [-0.224, 7.164, 21.263], [7.885, 5.416, 23.277], [-0.349, 10.845, 18.96], [6.44, 8.914, 21.755], [1.194, 5.411, 21.746], [5.032, 3.645, 14.774], [2.564, 1.806, 17.98], [4.732, 1.657, 14.672], [6.092, 5.357, 19.62], [3.775, 10.662, 22.853], [1.128, 10.688, 17.476], [6.313, 3.455, 17.519], [0.593, 5.485, 19.578], [-0.34, 7.268, 19.008], [1.192, 1.913, 21.746], [9.029, 7.164, 22.849], [8.359, 6.992, 18.062], [5.073, 5.412, 23.222], [3.094, 8.038, 16.24], [3.776, 7.162, 22.852], [5.028, 3.662, 21.268], [7.554, 1.878, 17.172], [4.957, 5.818, 17.199], [6.64, 1.239, 15.217], [2.631, 8.913, 23.274], [3.903, 1.854, 19.457], [-0.176, 1.914, 23.217], [9.056, 9.165, 19.09], [3.404, 3.891, 18.185], [1.05, 1.876, 19.622], [-0.117, 3.61, 19.095], [2.303, 10.663, 21.462], [7.552, 10.664, 21.465], [5.072, 8.913, 23.227], [-0.057, 4.012, 15.957], [0.898, 3.008, 17.432], [7.275, 9.555, 14.106], [6.134, 8.905, 19.639], [7.393, 5.364, 16.78], [8.896, 0.444, 13.919], [1.426, 6.917, 15.214], [5.459, 5.22, 13.275], [1.625, 5.286, 12.299], [3.81, 6.074, 14.777], [6.451, 6.374, 15.0], [1.237, 9.103, 14.259], [5.306, 9.0, 14.828], [4.919, 7.44, 15.705], [6.35, 1.908, 19.638], [1.809, 4.799, 15.858], [8.376, 2.491, 13.767], [8.299, 3.346, 15.774], [1.801, 10.501, 12.028], [-0.039, 2.466, 14.804], [-0.02, 0.21, 15.355], [3.518, 2.254, 16.25]]}, "notes_on_the_results": {"known_limit": "Where our DFT code holds a lanthanide's 4f shell in the core, it uses pslibrary's PAW files with an added f projector. That projector was set by agreement with VASP, so a repeat in VASP isn't wholly independent. "}, "run_times": ["melt and quench of 2 cells with the learned potential PET-MAD, 64 runs (166 atoms): 2,020 to 5,031 s each on 4 vCPUs (AMD EPYC, Intel Xeon).", "r²SCAN relaxation in our DFT code, 128 runs (166 atoms): 117 to 952 s each on 16 vCPUs (AMD EPYC, Intel Xeon).", "HSE06 single point in our DFT code, 4 runs (166 atoms): 514 to 1,185 s each on 16 vCPUs (AMD EPYC, Intel Xeon)."]}